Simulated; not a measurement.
{"formula": "BaLa2Rh9", "space_group": "R-3m", "property": "electric field gradients and quadrupole couplings", "method": {"name": "r²SCAN", "program": "dft", "known_error": "In our tests on 74 crystals, 83 quadrupole couplings of various elements lay typically 10% from the measured ones, and within 25% four times in five, though small ones can be far off."}, "notes": ["The gradients are for atoms at rest. Vzz is the tensor's principal value of largest size. A coupling is the size of eQVzz/h, for the isotope's tabulated quadrupole moment Q (Stone, IAEA, INDC(NDS)-0833, 2021). A site's number counts its element's sites in the structure's order."], "caution": "Some of these results are doubtful; see the notes after them.", "values": {"sites": {"Ba": {"Vzz_1e21_V_per_m2": 8.43, "asymmetry": 0.0, "isotope": "137Ba", "quadrupole_coupling_size_MHz": 48.1, "highest_NQR_line_MHz": 24.1}, "La": {"Vzz_1e21_V_per_m2": 3.35, "asymmetry": 0.0, "Vzz_axis": "along c", "isotope": "139La", "quadrupole_coupling_size_MHz": 16.7, "highest_NQR_line_MHz": 3.58}, "Rh1": {"Vzz_1e21_V_per_m2": -5.02, "asymmetry": 0.0}, "Rh2": {"Vzz_1e21_V_per_m2": -1.93, "asymmetry": 0.0}, "Rh3": {"Vzz_1e21_V_per_m2": -3.72, "asymmetry": 0.11}}}, "structure": {"cell": {"a": 5.38, "c": 26.388}, "sites": [["Ba", "3a", 0, 0, 0], ["La", "6c", 0, 0, 0.1371], ["Rh", "3b", 0, 0, 0.5], ["Rh", "6c", 0, 0, 0.3321], ["Rh", "18h", 0.1653, 0.8347, 0.4151]], "relaxed_in": "r²SCAN", "starting_structure": "a calculated one from the Alexandria database"}, "ground_state": {"method": "r²SCAN", "program": "dft", "energy_above_hull_meV_per_atom": 27, "magnetic_order": "none"}, "notes_on_the_results": {"notes": ["At Ba, Rh1, Rh2 and Rh3, a coarser mesh of k-points may change the gradient by up to a quarter, or by 0.04 × 10²¹ V/m² where it is small."]}, "run_times": {"this_property": ["r²SCAN single point with electric field gradients (12 atoms, 864 k-points): 14 s on 16 vCPUs (AMD EPYC).", "r²SCAN single point with electric field gradients (12 atoms, 500 k-points): 28 s on 4 vCPUs (AMD EPYC).", "Together these used 5.6 vCPU-minutes."]}}